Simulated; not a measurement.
{"formula": "Na2In2IrO6", "space_group": "C2/m", "property": "effective masses", "method": {"name": "r²SCAN without spin–orbit coupling or phonons, as the bare bands' conductivity masses, averaged over each edge's carriers at 300 K", "program": "The DFT code and BoltzTraP2 26.3.1", "known_error": "Our tests don't cover masses that fail their checks, or that are from a gap under 0.1 eV."}, "notes": ["Carrier masses, by BoltzTraP2 on the DFT code's bands in r²SCAN without spin–orbit coupling, whose gap is 0.07 eV. They are averaged over the carriers in all of a band edge's valleys at 300 K, with one relaxation time. Below, k is in the reciprocal axes of the conventional cell. The figures in these notes are only a guide, and aren't given as values.", "The remaining notes are on the crystal's structure and ground state.", "The ground state's two gaps alone don't show whether spin–orbit coupling has inverted the bands.", "The magnetic orders were compared without spin–orbit coupling, which is strong on Ir, and can change which is lowest.", "r²SCAN can choose the wrong magnetic order, or give one to a crystal that really has none."], "caution": "Some of these results are doubtful; see the notes after them.", "values": {"electron_mass_mₑ": null, "hole_mass_mₑ": null}, "structure": {"cell": {"a": 5.622, "b": 9.478, "c": 5.701, "beta": 108.08}, "sites": [["Na", "4g", 0, 0.1612, 0], ["In", "4h", 0, 0.3376, 0.5], ["Ir", "2c", 0, 0, 0.5], ["O", "4i", 0.2451, 0, 0.2986], ["O", "8j", 0.2158, 0.1572, 0.6961]], "relaxed_in": "r²SCAN", "starting_structure": "a calculated one from the Alexandria database"}, "ground_state": {"method": "r²SCAN", "program": "dft", "energy_above_hull_meV_per_atom": 74, "magnetic_order": "ferromagnetic", "kind_of_order_is_decided_in_this_method": false}, "notes_on_the_results": {"notes": ["Electrons, whose edge lies at a point near k = (0.33, 0, −0.42): 1.26 mₑ along b, 2.71 along a and 31.9 normal to the ab plane, with a harmonic mean of 2.51. Their density-of-states mass, that of one band with both spins which would hold as many carriers as all their valleys do, is 3.48 mₑ. At the edge's own wavevector, the next band of its spin lies 2.93 eV higher. Among the states within 0.1 eV of the edge, that vertical distance falls to about 1.69 eV. The other spin's edge lies about 1.61 eV higher.", "Holes, whose edge lies at the zone-boundary point k = (0, 1, 0): 1.01 mₑ at 2° from a, 3.43 along b and 4.32 at 2° from the normal to the ab plane, with a harmonic mean of 1.99. Their density-of-states mass, that of one band with both spins which would hold as many carriers as all their valleys do, is 1.63 mₑ. At the edge's own wavevector, the next band of its spin lies 1.10 eV lower. Among the states within 0.1 eV of the edge, that vertical distance falls to about 0.43 eV. The other spin's edge lies about 0.31 eV lower.", "With a gap under 0.1 eV the masses are unsure, since a slight error in the levels could close it, or change a light mass greatly.", "The remaining notes are on the crystal's structure and ground state.", "The magnetic order is undecided, since the lowest states are too close to rank with confidence.", "Without a U, the gap in r²SCAN of a compound with moments on an open d shell can be several times too narrow."]}, "run_times": {"this_property": ["r²SCAN single point with band energies, 6 runs (11 atoms, 648 k-points, spin-polarised): from 26 s (bands at 1 k-point) to 65 s (bands at 283 k-points) on 16 vCPUs (Intel Xeon), summing to 3.6 min.", "BoltzTraP2, band interpolation and Boltzmann transport (11 atoms, 4 bands, 618 irreducible k-points): 9 s on 4 vCPUs (Intel Xeon).", "Together these used 59 vCPU-minutes."]}}